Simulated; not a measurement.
{"formula": "Ba4TeSeS2", "space_group": "P2/m", "property": "quasiparticle band gap", "method": {"name": "G₀W₀ from r²SCAN, without phonons or spin–orbit coupling, but for the values that name the coupling", "program": "dft", "known_error": "In our tests on 16 semiconductors with heavy atoms, none an oxide, G₀W₀ from r²SCAN missed the measured band gap by 0.2 eV on average without spin–orbit coupling, and by 0.13 with it."}, "notes": ["For the gap with spin–orbit coupling, each band edge is moved as the coupling moves it in r²SCAN.", "Excitons absorb light below this gap: by some tens of meV in a covalent semiconductor, by up to several tenths of an eV in an oxide, and by 1 to 4 eV where molecular ions or separate groups, such as NO₂⁻ or VO₄³⁻, hold them.", "The DFT code gives the quasiparticle levels, and our own scripts extrapolate them in plane waves and k-points and interpolate them onto a denser mesh of k-points.", "Coordinates of k are in the reciprocal axes of the conventional cell."], "caution": "Some of these results are doubtful; see the notes after them.", "values": {"band_gap_eV": 3.27, "gap_type": "direct, or nearly so", "valence_top_at": "Γ", "conduction_bottom_at": "Γ", "least_direct_gap_eV": 3.27, "numerical_error_eV": 0.06, "quasiparticle_weight_at_valence_top": 0.78, "quasiparticle_weight_at_conduction_bottom": 0.81, "gap_between_the_same_states_in_r²SCAN_eV": 2.09, "gap_between_the_same_states_with_bare_exchange_eV": 8.0, "band_gap_with_spin_orbit_eV": 3.11, "least_direct_gap_with_spin_orbit_eV": 3.11}, "structure": {"cell": {"a": 8.081, "b": 4.663, "c": 8.099, "beta": 109.42}, "sites": [["Ba", "2m", 0.2521, 0, 0.7372], ["Ba", "2n", 0.2626, 0.5, 0.2683], ["Te", "1a", 0, 0, 0], ["Se", "1e", 0.5, 0.5, 0], ["S", "1f", 0, 0.5, 0.5], ["S", "1g", 0.5, 0, 0.5]], "relaxed_in": "r²SCAN+rVV10", "starting_structure": "a calculated one from the Alexandria database"}, "ground_state": {"method": "r²SCAN+rVV10", "program": "dft", "energy_above_hull_meV_per_atom": 29, "band_gap_eV": 2.04, "band_gap_with_spin_orbit_eV": 1.89, "magnetic_order": "none"}, "notes_on_the_results": {"notes": ["G₀W₀ starts from r²SCAN without rVV10, whose gap on this structure is 2.09 eV.", "Other k-points, in another valley or along a flat band, lie so near an edge in energy that whether the gap is direct is too close to tell. Taken at face value, the conduction band is 0.01 eV higher at the zone-boundary point k = (0.5, 0.5, −0.5) than at Γ.", "On 18 k-points, with the screening and the empty bands cut off at 100 eV, G₀W₀'s gap is an unconverged 3.04 eV. Extrapolating the mesh, from 12 and 18 points, changes that by +0.01 eV. Extrapolating the basis, by runs with harder PAW files and cutoffs of up to 260 eV on a coarser mesh, and by a remainder that is fitted to higher cutoffs in small cells, changes it by +0.22 eV. The numerical error is about ±0.06 eV, mostly from the basis."]}, "run_times": {"this_property": ["G₀W₀@r²SCAN quasiparticle energies with their ground state, 4 runs (8 atoms): from 19 s (2 k-points, 696 bands, 100 eV screening cutoff) to 61 s (12 k-points, 696 bands, 100 eV screening cutoff) on 4 vCPUs (Intel Xeon), summing to 2.8 min.", "G₀W₀@r²SCAN quasiparticle energies with their ground state, 2 runs (8 atoms): 21 s (18 k-points, 696 bands, 100 eV screening cutoff) and 1.7 min (2 k-points, 2,782 bands, 260 eV screening cutoff) on 16 vCPUs (Intel Xeon).", "r²SCAN+rVV10 single point with band energies (8 atoms, 32 k-points, bands at 9 k-points): 10 s on 4 vCPUs (Intel Xeon).", "r²SCAN single point, 2 runs (8 atoms): 9 s (32 k-points) and 15 s (128 k-points) on 4 vCPUs (AMD EPYC).", "r²SCAN single point with band energies (8 atoms, 32 k-points, bands at 96 k-points): 8 s on 16 vCPUs (AMD EPYC).", "r²SCAN single point with band energies (8 atoms, 32 k-points, bands at 21 k-points): 13 s on 4 vCPUs (AMD EPYC).", "r²SCAN+SOC single point with band energies (8 atoms, 32 k-points, with a search for the band edges over many further k-points): 21 s on 16 vCPUs (Intel Xeon).", "Together these used 54 vCPU-minutes."]}}